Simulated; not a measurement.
{"formula": "NaFePO4", "space_group": "Pnma", "property": "a calculation that gave no result", "of": {"calculation": "magnetocrystalline anisotropy", "settings": {"functional": "r2SCAN", "self-consistent": false}}, "method": {"name": "magnetocrystalline anisotropy, for the crystal as relaxed in r²SCAN+U (U = 2.5 eV on Fe)", "program": "dft"}, "notes": ["The remaining notes are on the crystal's structure and ground state.", "A real form can lie above another if it is made at high pressure or temperature. DFT can also misrank two forms, as r²SCAN puts rutile above anatase, and hcp Co above bcc.", "In our tests on oxides, the gap in r²SCAN with a U missed measured ones by 0.5 eV on average, and was about as often too wide as too narrow.", "r²SCAN+U can choose the wrong magnetic order, or give one to a crystal that really has none."], "caution": "The crystal's structure or ground state is in some doubt; see the notes after the results.", "structure": {"cell": {"a": 10.4, "b": 6.209, "c": 4.966}, "sites": [["Na", "4a", 0, 0, 0], ["Fe", "4c", 0.2143, 0.25, 0.4819], ["P", "4c", 0.3928, 0.25, 0.94], ["O", "4c", 0.0322, 0.25, 0.6647], ["O", "4c", 0.3889, 0.25, 0.2475], ["O", "8d", 0.1777, 0.5531, 0.3129]], "relaxed_in": "r²SCAN+U (U = 2.5 eV on Fe)", "starting_structure": "a measured one from the Crystallography Open Database"}, "ground_state": {"method": "r²SCAN+U", "program": "dft", "energy_above_hull_meV_per_atom": 7, "magnetic_order": "antiferromagnetic"}, "notes_on_the_results": {"notes": ["The anisotropy is not settled, since the spins' response to spin–orbit coupling comes out unstable. An unstable response may be the method's fault, or the calculated collinear order may be no minimum.", "The remaining notes are on the crystal's structure and ground state.", "The crystal lies 7 meV per atom above another structure of this formula, a measured one (COD 4001804) in space group Pnma too but with its atoms arranged differently."]}, "run_times": {"this_calculation": ["r²SCAN single point with force-theorem magnetic anisotropy, stopped by an error, 3 runs (28 atoms, 32 k-points, spin-polarised): 60 s to 1.8 min each on 16 vCPUs (AMD EPYC), summing to 4.4 min."]}}